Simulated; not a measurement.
{"formula": "ScCo2Al", "space_group": "P4/mmm", "property": "Bader charges", "method": {"name": "r²SCAN, with Bader's analysis of the density", "program": "our DFT code", "known_error": "In our tests on over 100 crystals, our DFT code's and VASP's mean charges of an element differed by 0.01 e in the median, and by about 0.3 e at most, in perchlorates, where our DFT code's match a calculation with all the electrons."}, "notes": ["A Bader charge is not an oxidation state: in a salt it's usually smaller, and in an alloy it also counts how the atoms share the space.", "Our own script averages the atoms' charges, and gives any maximum of the density on a bond between two like atoms of a non-metal or metalloid to those atoms.", "Electrons between the atoms, as in an electride, count as an atom's unless the density has a maximum there.", "The remaining notes are on the crystal's structure and ground state.", "r²SCAN puts the magnetic metals Cr, Fe and Co too low in energy beside many of their compounds, so one that has been made can seem unstable, most of all where that element is among its competing phases.", "r²SCAN can give a metal moments that are too large, or that the real one lacks, and can choose the wrong order."], "caution": "The crystal's structure or ground state is in some doubt; see the notes after the results.", "values": {"mean_charges_e": {"Sc": 1.41, "Co": -1.41, "Al": 1.42}, "mean_basin_volumes_Å3": {"Sc": 9.6, "Co": 17.7, "Al": 8.1}}, "structure": {"cell": {"a": 4.228, "c": 2.974}, "sites": [["Sc", "1a", 0, 0, 0], ["Co", "2e", 0, 0.5, 0.5], ["Al", "1c", 0.5, 0.5, 0]], "relaxed_in": "r²SCAN", "starting_structure": "a calculated one from the Open Quantum Materials Database"}, "ground_state": {"method": "r²SCAN", "program": "our DFT code", "energy_above_hull_meV_per_atom": 56, "magnetic_order": "antiferromagnetic"}, "notes_on_the_results": {"notes": ["The remaining notes are on the crystal's structure and ground state.", "Another structure of this formula, one from the Materials Project in space group Fm-3m, lies 51 meV per atom below the crystal."]}, "run_times": {"this_property": ["Our DFT code, r²SCAN single point with Bader charges (8 atoms, 2,028 k-points, spin-polarised): 48 s on 16 vCPUs (AMD EPYC)."]}}